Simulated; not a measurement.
{"formula": "CoIr4Ga3", "space_group": "I4/mmm", "property": "magnetic ground state among collinear orders", "method": {"name": "r²SCAN", "program": "dft", "known_error": "On metals of V to Ni other than oxides and halides in our tests, it told rightly whether a magnet has a net moment or is an antiferromagnet in 82 of 96, made strong magnets' net moments 14% too large on average, and gave moments to 13 of 22 that have no magnetic order. Its competing phases and elements may have used any of our builds. Put on one zero, their energies agreed within 0.13 meV per atom in nine of ten, but about one magnetic run in fifty ended in another state."}, "notes": ["The moments are spins alone, and a site's is that within a sphere whose radius is about 0.4 of its atom's shortest bond.", "The values with spin–orbit coupling rest on a further run, with no atom moved and the spins started along c. All the others leave it out.", "The polarisation is averaged over about 0.1 eV.", "Moments that are too large can reverse the polarisation's sign, as they do in iron.", "In our tests r²SCAN made most magnetic metals' net moments too large, a few by over half. A weak moment can be several times too large, and even a large one may not be real."], "caution": "Some of these results are doubtful; see the notes after them.", "values": {"magnetic_order": "ferromagnetic", "kind_of_order_is_decided_in_this_method": true, "net_moment_μB_per_formula_unit": 2.48, "magnetisation_T": 0.27, "site_moments_μB": {"Co": 2.03, "Ir": 0.14}, "spin_polarisation_at_fermi_level_percent": 22, "with_spin_orbit": {"sizes_of_spin_moments_μB": {"Co": 2.01}, "net_spin_moment_μB_per_formula_unit": 2.45}, "without_it_on_the_same_k_points": {"sizes_of_spin_moments_μB": {"Co": 2.02}, "net_spin_moment_μB_per_formula_unit": 2.46}, "list_of_orders": [{"order": "parallel spins", "energy_meV_per_magnetic_atom": 0}, {"order": "spins opposed in none of the Co–Co pairs at 4.25 Å and half at 6.72 Å", "energy_meV_per_magnetic_atom": 13.6}, {"order": "spins opposed in none of the Co–Co pairs at 4.25 Å and all at 6.72 Å", "energy_meV_per_magnetic_atom": 32}, {"order": "spins opposed in all of the Co–Co pairs at 4.25 Å and half at 6.72 Å", "energy_meV_per_magnetic_atom": 47}]}, "structure": {"cell": {"a": 4.251, "c": 12.013}, "sites": [["Co", "2a", 0, 0, 0], ["Ir", "8g", 0, 0.5, 0.1256], ["Ga", "2b", 0, 0, 0.5], ["Ga", "4e", 0, 0, 0.2467]], "relaxed_in": "r²SCAN", "starting_structure": "a calculated one from the Alexandria database"}, "ground_state": {"method": "r²SCAN", "program": "dft", "energy_above_hull_meV_per_atom": 0}, "notes_on_the_results": {"notes": ["By their coarse meshes of k-points, the list's energies can be several meV off.", "This is the lowest state found from six collinear starts. The list's distances and energies, per Co, are from rougher runs with fewer k-points, on the structure relaxed from parallel spins. With the two compared states relaxed and with the full k-points, the best other state lies 5.5 meV per Co higher. The best other state turns over less often than the simplest orders do, as with two layers up and two down, or unevenly, as with one spin in four. Against parallel spins, the lowest of the simplest lies at +23 meV per Co with the full k-points. The list leaves out further states, from +56 up."]}}